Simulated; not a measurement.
{"formula": "C10H6O2N2F6", "space_group": "P-1", "property": "electric field gradients and quadrupole couplings", "method": {"name": "r²SCAN+rVV10", "program": "dft", "known_error": "In our tests on 74 crystals, 83 quadrupole couplings of various elements lay typically 10% from the measured ones, and within 25% four times in five, though small ones can be far off."}, "notes": ["The gradients are for atoms at rest. Vzz is the tensor's principal value of largest size. A coupling is the size of eQVzz/h, for the isotope's tabulated quadrupole moment Q (Stone, IAEA, INDC(NDS)-0833, 2021). A site's number counts its element's sites in the structure's order.", "Our tests had no ²H, and no ¹⁴N in a molecule. Where water or a CH₃, NH₃ or NH₄ group turns, a measured coupling is an average, and can be far smaller.", "The remaining notes are on the crystal's structure and ground state.", "In a crystal of molecules, the gap in r²SCAN+rVV10 was typically 35 to 45% narrower than by G₀W₀ in our tests."], "structure": {"cell": {"a": 5.079, "b": 5.027, "c": 9.766, "alpha": 93.91, "beta": 91.66, "gamma": 90.99}, "sites": [["C", "2i", 0.0192, 0.2027, 0.1047], ["C", "2i", 0.1894, 0.982, 0.9005], ["C", "2i", 0.1875, 0.7522, 0.3802], ["C", "2i", 0.2091, 0.1838, 1.0043], ["C", "2i", 0.2401, 0.5403, 0.2627], ["H", "2i", 0.1535, 0.5408, 0.7512], ["H", "2i", 0.3362, 0.9691, 0.8223], ["H", "2i", 0.37, 0.3265, 1.0056], ["O", "2i", 0.4681, 0.508, 0.229], ["N", "2i", 0.0249, 0.4072, 0.2112], ["F", "2i", 0.0673, 0.184, 0.612], ["F", "2i", 0.264, 0.6618, 0.501], ["F", "2i", 0.3272, 0.9748, 0.3632]], "relaxed_in": "r²SCAN+rVV10", "starting_structure": "a measured one from the Crystallography Open Database"}, "values": {"sites": {"C1": {"Vzz_1e21_V_per_m2": -2.98, "asymmetry": 0.23}, "C2": {"Vzz_1e21_V_per_m2": 2.66, "asymmetry": 0.2}, "C3": {"Vzz_1e21_V_per_m2": -3.96, "asymmetry": 0.04}, "C4": {"Vzz_1e21_V_per_m2": 2.68, "asymmetry": 0.26}, "C5": {"Vzz_1e21_V_per_m2": 2.6, "asymmetry": 0.35}, "H1": {"Vzz_1e21_V_per_m2": 3.13, "asymmetry": 0.2, "isotope": "2H", "quadrupole_coupling_size_MHz": 0.217, "highest_NQR_line_MHz": 0.173}, "H2": {"Vzz_1e21_V_per_m2": 2.85, "asymmetry": 0.08, "isotope": "2H", "quadrupole_coupling_size_MHz": 0.197, "highest_NQR_line_MHz": 0.151}, "H3": {"Vzz_1e21_V_per_m2": 2.95, "asymmetry": 0.06, "isotope": "2H", "quadrupole_coupling_size_MHz": 0.204, "highest_NQR_line_MHz": 0.156}, "O": {"Vzz_1e21_V_per_m2": -15.0, "asymmetry": 0.27, "isotope": "17O", "quadrupole_coupling_size_MHz": 9.31, "highest_NQR_line_MHz": 2.75}, "N": {"Vzz_1e21_V_per_m2": -6.29, "asymmetry": 0.43, "Vzz_axis": "at 89° to the line to its nearest atom, an H", "isotope": "14N", "quadrupole_coupling_size_MHz": 3.11, "highest_NQR_line_MHz": 2.67}, "F1": {"Vzz_1e21_V_per_m2": 27.1, "asymmetry": 0.02}, "F2": {"Vzz_1e21_V_per_m2": 27.6, "asymmetry": 0.03}, "F3": {"Vzz_1e21_V_per_m2": 27.5, "asymmetry": 0.03}}}, "ground_state": {"method": "r²SCAN+rVV10", "program": "dft", "energy_above_hull_meV_per_atom": 213, "magnetic_order": "none"}, "notes_on_the_results": {"notes": ["By Löwdin's projections, N's p orbital along the axis of Vzz holds 1.55 electrons, and the two across it 1.25 each on average. These counts move charge from anions to cations, so they compare only between sites with like neighbours, and to about 0.03 electron. In our tests such counts followed large changes of a gradient, but not always those of about 10%.", "The remaining notes are on the crystal's structure and ground state.", "Its volume ends 10% smaller and its cell's b ends 7% shorter than in the measured structure from which it began. The calculation leaves out thermal and zero-point expansion."]}, "run_times": {"this_property": ["r²SCAN+rVV10 single point with electric field gradients (26 atoms, 160 k-points): 10 s on 16 vCPUs (AMD EPYC).", "r²SCAN+rVV10 single point (26 atoms, 160 k-points): 21 s on 16 vCPUs (AMD EPYC).", "Together these used 8.3 vCPU-minutes."]}}